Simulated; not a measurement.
{"formula": "Mg3WO6", "space_group": "P2_1/c", "property": "band gap", "method": {"name": "HSE06, without phonons or spin–orbit coupling, but for the values that name the coupling", "program": "dft"}, "notes": ["HSE06's band edges were sought on its k-mesh, at points where the ground state's bands lie at or near their edges, and where its own levels pointed to a narrower gap. So a place that symmetry doesn't fix is usually taken from those bands, and is only rough.", "The change that spin–orbit coupling makes to the gap is from HSE06 made self-consistent with it.", "Coordinates of k are in the reciprocal axes of the conventional cell."], "caution": "The crystal's structure or ground state is in some doubt; see the notes after the results.", "structure": {"cell": {"a": 5.095, "b": 5.3, "c": 9.093, "beta": 123.81}, "sites": [["Mg", "2a", 0, 0, 0], ["Mg", "4e", 0.2287, 0.0527, 0.7363], ["W", "2d", 0.5, 0, 0.5], ["O", "4e", 0.1316, 0.1764, 0.4456], ["O", "4e", 0.2507, 0.6978, 0.4172], ["O", "4e", 0.3925, 0.074, 0.2636]], "relaxed_in": "r²SCAN", "starting_structure": "a calculated one from the Materials Project"}, "values": {"band_gap_eV": 4.66, "gap_type": "indirect, but nearly direct", "valence_top_at": "near k = (0.17, 0, −0.06)", "conduction_bottom_at": "zone-boundary point k = (0.5, 0, 0)", "least_direct_gap_eV": 4.69, "least_direct_gap_at": "Γ", "band_gap_with_spin_orbit_eV": 4.6, "gap_type_with_spin_orbit": "direct, or nearly so", "least_direct_gap_with_spin_orbit_eV": 4.6}, "ground_state": {"method": "r²SCAN", "program": "dft", "energy_above_hull_meV_per_atom": 62, "band_gap_eV": 3.64, "band_gap_with_spin_orbit_eV": 3.57, "magnetic_order": "none"}, "notes_on_the_results": {"notes": ["The remaining notes are on the crystal's structure and ground state.", "Another structure of this formula, one from Alexandria in space group R-3, lies 29 meV per atom below the crystal."], "on_the_method": {"known_error": "In our tests on 35 oxides of early transition metals to which it gave over 4 eV, HSE06's gap was always wider than the measured one, mostly an edge of absorption, by 1.0 eV on average."}}, "run_times": {"this_property": ["HSE06 single point with band energies, 2 runs (20 atoms, 24 k-points): 20 s (bands at 7 k-points) and 20 s (bands at 2 k-points) on 16 vCPUs (AMD EPYC).", "HSE06+SOC single point with band energies (20 atoms, 24 k-points, bands at 2 k-points): 1.9 min on 16 vCPUs (AMD EPYC).", "Together these used 41 vCPU-minutes."]}}